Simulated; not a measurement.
{"material": "amorphous Ta₆₄Mg₃₆ oxide", "nominal_atomic_percent": {"Mg": 12.16, "O": 66.22, "Ta": 21.62}, "how_its_cells_were_made": "The learned potential PET-MAD-S 1.6 cooled 6 melts of about 102 atoms (starting temperature 4000 to 4500 K) at 88 to 99 K/ps, with its pressure corrected to DFT's, to 45% of their starting temperature, and then to 300 K in a few ps. VASP, in r²SCAN+rVV10 without spin, then relaxed each glass's atoms and volume at 0 K. Springs kept the hot anions from pairing. So fast a quench leaves more disorder than a real glass has, and the composition may really crystallise or unmix.", "cells": 6, "density": {"method": "The volume that VASP's r²SCAN+rVV10 gave after the learned potential's quench.", "known_error": "It was 4% from the measured density (root mean square) in 45 oxide glasses and dense films.", "g_per_cm3": 6.83}, "thermal_conductivity": {"method": "Calculated by the harmonic theory of Allen and Feldman, in r²SCAN+rVV10 without spin, by our plane-wave PAW DFT code. That relaxed each cell's atoms again at its volume, to 0.003 eV/Å, and found its force constants by perturbation theory, at 500 eV and Γ. They were interpolated to 4×4×4 wavevectors, with the long-ranged forces of the Born charges. A mode's diffusivity sums its couplings to the others by the heat flux, and we gave that sum's delta function a Gaussian's standard deviation of 1.1 meV, which is four spacings of the lower half of the modes. The modes have Bose–Einstein statistics, and the structure is frozen at every temperature. Anharmonicity, the long free paths of sound waves, any electrons' heat and a film's interfaces are left out.", "known_error": "It usually reads low, and it failed its check on films. For about 55 bulk oxide glasses at room temperature, it gave a median 0.8 of the measured value, and 0.65 to 1.1 for eight in ten. About a quarter of those were measured as diffusivities, which we multiplied by our own heat capacities. For 19 oxide and nitride films the median was 0.8 too, but that range was 0.5 to 1.6, and it predicted the changes between one laboratory's films no better than assuming none. In–Zn and In–Ga–Zn oxides read 0.45 to 0.75, and no oxide of Hf or Zr could be checked. Other temperatures are nearly unchecked, and the cold values can be much lower still, as Si₃N₄'s was at 100 K.", "numerical_tests": "In tests on three to fourteen oxide cells each, other k-points, a higher cutoff or HSE06 moved the value at 300 K by under 2%. Twice the atoms moved Al₂O₃'s by 2%, and SiO₂'s by −1 ± 8%. VASP's force constants, with our own sum, agreed within 3% in two cells.", "cautions": ["Some of these results are doubtful; see the notes after them."], "at_300_k_w_per_m_k": 0.776, "its_standard_error_over_the_cells": 0.03, "by_cell_at_300_k_w_per_m_k": {"1": 0.772, "2": 0.682, "3": 0.719, "4": 0.849, "5": 0.872, "6": 0.76}, "thermal_diffusivity_at_300_k_mm2_per_s": 0.325, "by_temperature_w_per_m_k": {"100 K": 0.379, "150 K": 0.53, "200 K": 0.639, "250 K": 0.718, "300 K": 0.776, "400 K": 0.849, "500 K": 0.892, "600 K": 0.917}, "notes_on_the_results": {"cautions": ["In cell 4, some interpolated modes away from Γ are imaginary, and are left out."]}}, "minimum_thermal_conductivity": {"method": "Cahill and Pohl's formula, for comparison, with the speeds of sound from Voigt's averages of VASP's r²SCAN+rVV10 elastic constants. For those a learned potential proposed how the ions follow a strain.", "known_error": "For about 75 oxides and nitrides, the value at 300 K was a median 1.0 times the measured one, and 0.7 to 1.6 for eight in ten. Such cells' Young's moduli average about a fifth under the measured ones, so the speeds are probably a tenth low.", "longitudinal_and_transverse_speeds_km_per_s": [4.48, 2.41], "at_300_k_w_per_m_k": 0.86, "at_high_temperature_w_per_m_k": 0.94}, "thermodynamics": {"method": "Our harmonic sums over the same r²SCAN+rVV10 modes of our DFT code, at constant volume.", "known_error": "They weren't checked against measurements. They leave out anharmonicity, expansion, the glass transition and the configurational entropy.", "heat_capacity_j_per_g_k": {"100 K": 0.143, "150 K": 0.217, "200 K": 0.274, "250 K": 0.317, "300 K": 0.349, "400 K": 0.391, "500 K": 0.416, "600 K": 0.432}, "vibrational_entropy_at_300_k_j_per_k_and_mole_of_atoms": 19.5, "zero_point_energy_mev_per_atom": 72.0}, "vibrations": {"method": "Our sums over the same harmonic r²SCAN+rVV10 modes and Allen–Feldman diffusivities of our DFT code, with the cells pooled. A participation ratio is 1 where all atoms share a mode's energy equally.", "known_error": "They weren't checked against measurements. In four cells of various glasses, VASP's wavenumbers agreed within about 5 cm⁻¹ (root mean square). So small a cell describes the lowest band poorly, and overstates a localised mode's participation ratio.", "columns": ["per cent of the modes", "their mean diffusivity in mm²/s", "per cent of the conductivity at 300 K", "their mean participation ratio at Γ", "per cent of the infrared intensity at Γ, by the Born charges of every cell"], "by_wavenumber_per_cm": {"0 to 100": [9.6, 0.528, 20.9, 0.22, 0.9], "100 to 200": [16.5, 0.337, 22.1, 0.33, 4.4], "200 to 300": [16.7, 0.33, 20.4, 0.4, 13.2], "300 to 400": [15.4, 0.308, 15.8, 0.38, 14.9], "400 to 500": [13.2, 0.234, 9.0, 0.31, 14.3], "500 to 600": [8.4, 0.203, 4.1, 0.2, 17.8], "600 to 700": [7.4, 0.253, 3.7, 0.18, 18.4], "700 to 800": [5.0, 0.28, 2.2, 0.2, 9.5], "800 to 900": [4.6, 0.267, 1.5, 0.16, 4.4], "900 to 1000": [3.1, 0.115, 0.3, 0.09, 2.2], "1000 to 1100": [0.2, 0.007, 0.0, 0.04, 0.0]}}, "dielectric_response": {"method": "Perturbation theory in r²SCAN+rVV10 by our DFT code, on a shifted 2×2×2 mesh, with the ions' part from the harmonic modes at Γ. One soft mode can dominate that part in a cell, so these are medians over every cell.", "known_error": "These weren't themselves checked against measurements. In 356 oxide cells both constants were a median 2% above those of a method in VASP, whose static constant erred by about 25% against measured oxides. That one was 1.6 to 1.8 times too high for five of nine films with much La or Zr, and only 0.4 to 0.6 of the four highest measured constants, those of Nb₂O₅, SrTa₂O₆, LaLuO₃ and a bismuth borate.", "electronic_dielectric_constant": 3.92, "static_dielectric_constant": 17.6, "mean_born_charges_e": {"Mg": 2.3, "O": -2.29, "Ta": 5.75}}, "run_times": ["r²SCAN+rVV10 relaxation, perturbation theory with a field and Allen–Feldman sums in our DFT code, 6 runs (101 to 103 atoms): 502 to 654 s each on 16 vCPUs (AMD EPYC)."]}